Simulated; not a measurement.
{"fragment": "Hf(HCl)Cp(NH)Cl2", "formula": "HfC5H7NCl3", "abbreviations": {"Cp": "cyclopentadienyl, C5H5"}, "face": "HfN(100)", "about": "Part of a network of reactions for the thermal atomic layer deposition of HfN on itself. The slab was cut from the crystal at rev-vdW-DF2's lattice (a = 4.529 Å), and is 6.9 Å thick, with its lowest 50% of atoms held and Hf and N outermost. In rev-vdW-DF2 it had the lowest surface energy of 6 endings with the film's own formula, of 6 low-index faces that aren't polar, each in its smallest cell. In rev-vdW-DF2's tests of this slab with Cl, CO and an adatom, a finer k-mesh than the energies' moved an energy of adsorption by up to 0.02 eV (1.1%), a wider cell (where the site was the same) by 0.01 eV (0.6%), and more held layers by 0.07 eV (3.0%), where the percentages are of those energies' mean size. Its low work function can bring the program's warning of density in the vacuum, but 7.5 Å more vacuum moved the energies of NH₃, NH₂ and Br by at most 0.001 eV (0.1% of their binding). Vibrations are taken on a rigid slab, so by the reduced mass the stretch of a bond to one of its N, other than H's, can be a quarter or more too low.", "method": "Plane-wave PAW DFT. rev-vdW-DF2 made the structures and vibrations, from starts that learned potentials proposed, and r²SCAN+rVV10, optB88-vdW and RPBE are single points on those structures. optB88-vdW is close kin to rev-vdW-DF2, so their agreement shows little, and RPBE has no dispersion, so it binds large fragments too weakly. A star marks what is adsorbed. Each fragment is alone in its cell on a clean face, where a film that grows is crowded and rough. Energies are electronic, with no zero-point energy unless they say so. The slab is Hf60N60, with its lowest 60 atoms held, in a cell of 1.54 nm² by 27.5 Å, with a dipole correction. Its k-mesh is 2×2 shifted for structures and 3×3 shifted for energies, which are extrapolated from a Gaussian smearing of 0.2 eV. Each energy had a search for lower electronic states. rev-vdW-DF2's also tested for a magnet, and the other methods have spin only where it found one. Free molecules and solids were relaxed in rev-vdW-DF2 too, in cells and meshes of their own, and each method has one cutoff for them and the slab. Atoms count as bonded within 1.22 times the sum of their covalent radii plus 0.1 Å, and hollows of different stacking aren't told apart. Wavenumbers are with the slab held still, so by the reduced mass the stretch of a bond to one of its atoms is too low, by up to about half where that atom is much the lighter.", "search": "The learned potential PET-MAD relaxed 112 starts, which were made by docking it at random sites. It then tried 96 changes to the lowest. Another learned potential relaxed 144 more starts. DFT relaxed 5 of the proposed structures. Its state came from none of those searches' starts, but from a second search or a saddle's descent.", "known_errors": ["Against 9 binding energies of H, O and small molecules on Ru, Rh and Ir, derived from measurements, the mean absolute error was 0.33 eV (29% of the mean size) in rev-vdW-DF2, 0.49 (43%) in r²SCAN+rVV10, 0.33 (29%) in optB88-vdW and 0.29 (25%) in RPBE. In rev-vdW-DF2, all of them were too strong. RPBE's error is mostly that of NH₃ and two alkanes, which it binds too weakly or not at all. In rev-vdW-DF2, 7 differences between them of over 0.2 eV (0.61 on average) were 25% off, and 100% had the right sign. So rev-vdW-DF2 missed our pass mark (0.2 eV and 25%, with differences under 50% off and 85% right in sign). Trends between faces are barely tested. No measured case had a halogen, a precursor or a large ligand, or was on Mo or a compound.", "In all 26 whole reactions that were checked against tabulated enthalpies (of metal halides, carbonyls and RuO₄), all four methods put the way from the gaseous precursor to the film too far uphill, by a mean 1.6 to 1.9 eV a molecule (47% to 57% of the mean size). Their spread doesn't show this error, and how it's shared among the steps is unknown.", "A random 75 early fragments were searched again, about three times as hard and from another seed. In rev-vdW-DF2 that found a state over 0.1 eV lower (3% of a mean formation energy) in 6 of them, by at most 0.8 eV. The larger ones among them had had about 50 to 65 starts on PET-MAD, where later ones have 112."], "first_starts_that_became_something_else_on_PET-MAD": {"HfCp(NH)Cl2* + HCl*": 44, "Hf(NH2)CpCl2* + Cl*": 19, "HfCp(NH)Cl3* + H*": 16, "HfCp(NH)Cl2* + Cl* + H*": 12, "others": 17}, "formation_energy_eV": {"reaction": "Hf(solid) + 5 CH4(g) + 3 HCl(g) + NH3(g) → Hf(HCl)Cp(NH)Cl2* + 9.5 H2(g)", "rev-vdW-DF2": -2.56, "r²SCAN+rVV10": -2.93, "optB88-vdW": -3.14, "RPBE": 0.8, "range": "3.94 eV, 167% of their mean size (0.58 eV without RPBE)", "signs": "differ, but only by RPBE's"}, "in_rev-vdW-DF2": {"bonded": "Hf to 4 Hf and 1 N; C to 1 Hf (×3); Cl to 1 Hf (×2); N to 1 Hf", "bonds_to_the_slab_Å": {"Hf1–N(s)": [2.16], "Hf1–Hf(s)": [3.05, 3.07, 3.3, 3.44], "C6–Hf(s)": [2.76], "C8–Hf(s)": [2.37], "C10–Hf(s)": [2.8], "Cl14–Hf(s)": [2.62], "Cl15–Hf(s)": [2.64], "N16–Hf(s)": [2.13]}, "own_bonds_Å": {"C2–C4": 1.42, "C4–C6": 1.42, "Hf1–C8": 2.5, "C6–C8": 1.49, "Hf1–H9": 2.09, "C8–H9": 1.17, "C2–C10": 1.42, "C8–C10": 1.49, "Hf1–Cl12": 2.87, "Cl12–H13": 1.31, "Hf1–Cl14": 2.64, "Hf1–Cl15": 2.61, "Hf1–N16": 1.99}, "bader_charge_e": -1.65, "bader_charges_e": {"Hf1": 1.98, "C2": -0.12, "C4": -0.12, "C6": -0.2, "C8": -0.42, "C10": -0.2, "Cl12": -0.32, "Cl14": -0.73, "Cl15": -0.74, "N16": -1.43}, "work_function_eV": {"clean": 2.87, "with_it": 3.06}, "d_band_centre_of_the_bonded_atoms_when_clean_eV": 1.44, "largest_move_of_a_slab_atom_Å": 0.25, "wavenumbers_cm-1": "51 62 75 80 85 94 110 118 144 165 169 177 186 196 203 214 220 243 260 299 340 450 475 565 603 606 633 680 685 720 792 792 829 886 911 1015 1035 1043 1118 1164 1228 1351 1369 1379 2236 2591 3067 3071 3085 3100 3414", "poses_and_their_eV_above_it_on_the_structures_mesh": [["Hf to 4 Hf and 1 N; C to 1 Hf (×3); Cl to 1 Hf (×2); N to 1 Hf", 0.0], ["Hf to 4 Hf and 1 N; C to 1 Hf; C to 2 Hf; Cl to 1 Hf (×2); N to 1 Hf", 0.59]], "structure_Å": "Hf1 0.00 0.00 2.22; C2 -4.48 1.77 2.57; H3 -5.55 1.66 2.79; C4 -3.75 2.98 2.56; H5 -4.17 3.97 2.77; C6 -2.38 2.69 2.36; H7 -1.55 3.37 2.58; C8 -2.18 1.21 2.35; H9 -1.57 0.87 3.28; C10 -3.58 0.69 2.38; H11 -3.79 -0.36 2.61; Cl12 0.41 -0.09 5.06; H13 1.47 -0.80 4.75; Cl14 2.13 -1.51 2.57; Cl15 -1.29 -2.23 2.61; N16 1.11 1.65 2.21; H17 1.61 2.21 2.90; Hf(s) -1.85 0.99 0.01; Hf(s) 1.34 1.78 0.10; Hf(s) -1.03 -2.19 -0.02; Hf(s) 2.17 -1.43 -0.04; N(s) 0.17 -0.21 0.07; Hf(s) -2.57 4.02 -0.05; Hf(s) -4.86 0.20 -0.05"}, "doubts": ["Some of these results are doubtful; see the notes after them."], "notes_on_the_results": {"doubts": ["It has a ring that lies on the slab, and holds its Hf by only one carbon, so it's well on the way to splitting.", "In DFT 3 of its 5 starts didn't stay whole, and the lowest of those became HfCp(NH)Cl2* + HCl*, so this minimum may be a high and short-lived one, whose energy is no guide to how strongly the face binds it."]}, "run_times": ["a search for a fragment's poses with the learned potential PET-MAD (137 atoms): 1,806 s on 16 vCPUs (Intel Xeon).", "relaxations with a learned potential, and not DFT (137 atoms): 35 s on one shared H100.", "rev-vdW-DF2 relaxation of a slab, 6 runs (120 to 137 atoms): 125 to 3,813 s each on 16 vCPUs (AMD EPYC, Intel Xeon).", "a run of the DFT code that needed more memory, 2 runs (120 to 137 atoms): 345 to 521 s each on 16 vCPUs (AMD EPYC, Intel Xeon).", "rev-vdW-DF2 single point on a slab, with a search for lower electronic states, 2 runs (120 to 137 atoms): 944 to 1,102 s each on 32 vCPUs (AMD EPYC, Intel Xeon).", "r²SCAN+rVV10 single point on a slab, with a search for lower electronic states, 2 runs (120 to 137 atoms): 504 to 994 s each on 16 vCPUs (AMD EPYC, Intel Xeon).", "optB88-vdW single point on a slab, with a search for lower electronic states, 2 runs (120 to 137 atoms): 323 to 609 s each on 16 vCPUs (Intel Xeon).", "RPBE single point on a slab, with a search for lower electronic states, 2 runs (120 to 137 atoms): 226 to 232 s each on 16 vCPUs (AMD EPYC, Intel Xeon).", "rev-vdW-DF2 single point on a slab, with a search for lower electronic states (120 atoms): 122 s on 16 vCPUs (AMD EPYC).", "rev-vdW-DF2 force constants of an adsorbate by finite differences in the DFT code, 3 runs (137 atoms): 1,637 to 5,849 s each on 16 vCPUs (AMD EPYC, Intel Xeon)."]}